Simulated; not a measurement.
{"material": "amorphous SiO₂/largely crystalline HfO₂ with an oxide layer of 50% Ba and 50% Nd", "family": "dipole layers between amorphous silica and largely crystalline hafnia", "design": {"dopant": "Ba", "codopant": "Nd", "share": 50}, "added_cations_1e14_per_cm2": {"Ba": 3.63, "Nd": 3.63}, "method": "Learned potentials made this structure. NEP89 quenched the two films, and PET-MAD relaxed them, and then, with every mass set to 25 u, melted the middle of the stack at 5000 K, held it at 3200 K for 4.5 ps, cooled it to 1400 K in 9 ps and then to 100 K, and relaxed it. r²SCAN in our DFT code at 500 eV (PAW, Γ point, dipole correction) then relaxed it for up to 12 steps, towards 0.12 eV/Å. Atoms tagged 0 stayed where the potentials put them, and those tagged 2 moved as one body. The undoped stacks' and crystalline oxides' values were calculated beforehand in our DFT code, with the same PAW files. A threshold shift is the vacuum step of a blank, which is the same stack with a layer of HfO₂, less this stack's. The learned potential is poor for open 4f shells, so it melted La in place of Nd, and only the DFT relaxation tells the two apart. There Nd is trivalent, with its 4f electrons held in the core, so their levels are left out of the gap.", "check_against_measurements": "This method missed its check: for six elements, differences between mean shifts were 0.32 V off, where 0.25 was allowed and predicting no change gives 0.44. That supports a large change's direction, and not its size. The other quantities are unchecked. No measured shift was compared for Ba. No measured shift was compared for Nd.", "limits": "There is no silicon channel, gate metal or fixed charge, and the layer was put at the interface by hand. The potentials have no explicit long-range electrostatics. PET-MAD's energies favour large dipoles more than r²SCAN's do, so it probably exaggerates differences between layers. The slab's free faces can set its gap. The melt's height is fixed by an assumed volume for each oxide, which the added thickness mostly repeats.", "note": "This is one small glass. Its step scatters from glass to glass by 0.6 to 1.2 V, depending on the layer, so only the mean of many is a prediction. A state's shares are as our DFT code divides it among the atoms, and another division would give other shares.", "caution": "Some of these results are doubtful; see the notes after them.", "zero_of_the_shifts": "The blank only adds HfO₂ to HfO₂, which should shift nothing, yet its vacuum step lies 0.26 ± 0.05 V from that of the stack with no layer, for an unknown cause. So the zero of these shifts is unsure by about that much, and those from the blank were mostly more negative than the measured ones.", "threshold_shift_of_all_cells_V": {"mean": -1.04, "standard_error": 0.076, "cells": 128, "mean_from_the_stack_with_no_layer": -0.775}, "r2SCAN": {"vacuum_step_hafnia_less_silica_eV": -1.349, "slab_gap_eV": 4.036, "highest_filled_state_shares": {"O": 0.94, "Si": 0.04, "Hf": 0.0, "Nd": 0.0, "Ba": 0.01}, "lowest_empty_state_shares": {"O": 0.44, "Si": 0.0, "Hf": 0.55, "Nd": 0.0, "Ba": 0.01}, "threshold_shift_V": 0.259, "largest_force_left_eV_per_angstrom": 0.089, "dopants": {"Ba": {"effective_coordination_number": 5.16, "oxygen_bond_angstrom": 2.693, "share_of_its_oxygens_on_Si": 0.62, "share_of_its_oxygens_on_Hf": 0.46}, "Nd": {"effective_coordination_number": 5.51, "oxygen_bond_angstrom": 2.351, "share_of_its_oxygens_on_Si": 0.62, "share_of_its_oxygens_on_Hf": 0.48}}, "Si_O_Si_bridges": 40, "oxygens_on_one_Si": 16, "O_O_bonds": 0}, "structure_from_the_learned_potentials": {"cell_angstrom": [10.5, 10.5, 30.0], "elements": "O O O Si O O Si Si O O O O O O Si O O Si Si O O O Si O O Si Si Si Si O O O Si Si O O O O O O O O O Si O Si O O O O O O Si Si Si O Si O Si O Si O O Si O Si Si O O O O O O O Hf Hf O O O Hf O O O Hf O Hf Hf O O O O Hf O Hf O O Hf O Hf O Hf O O Hf O Hf O O O O O O Hf O O O O Hf Hf Hf O O O O O Hf O Hf O O O Hf Hf Hf O O Hf O Hf O O O O O O Nd Nd O O Nd Ba Ba Ba O O Ba O O O Nd O O", "tags": "010101000100110001111001111100000010100001110011001100111000000011110011212111122111122221111111211112222122122221112211222111121211211221221121111111111111111111", "positions_angstrom": [[1.491, 1.993, 8.985], [2.299, 4.136, 10.472], [9.067, 2.102, 5.48], [6.213, 9.642, 11.015], [9.126, 8.83, 7.637], [5.538, 3.113, 12.291], [10.117, 4.784, 8.361], [3.852, 3.66, 6.649], [1.049, 8.034, 7.704], [5.134, 8.688, 10.283], [8.272, 7.332, 5.637], [5.706, 0.946, 8.207], [7.074, 2.048, 10.041], [0.281, 10.231, 9.069], [5.2, 6.271, 7.263], [8.322, 10.027, 5.442], [3.523, 3.583, 8.209], [0.39, 1.142, 9.792], [4.643, 1.931, 11.818], [0.62, 4.61, 14.963], [10.493, 10.476, 13.768], [2.605, 4.09, 5.736], [10.39, 8.672, 8.64], [0.711, 0.916, 11.427], [8.025, 6.292, 11.4], [10.25, 1.208, 12.769], [3.698, 1.61, 14.678], [9.978, 4.145, 13.911], [1.323, 4.971, 6.111], [8.034, 4.657, 5.833], [4.728, 7.453, 6.257], [4.507, 6.543, 8.711], [7.152, 0.854, 8.958], [3.943, 8.838, 6.553], [2.816, 7.725, 10.358], [4.949, 4.838, 6.559], [10.013, 4.898, 9.977], [9.481, 3.463, 7.657], [6.614, 1.457, 5.761], [8.233, 0.871, 7.739], [0.058, 4.29, 5.371], [7.303, 10.03, 9.86], [3.542, 1.544, 13.015], [4.029, 7.944, 9.361], [1.112, 4.947, 7.739], [1.286, 8.006, 6.091], [9.553, 2.021, 9.913], [3.739, 1.973, 10.428], [4.82, 10.1, 6.126], [6.773, 6.34, 7.524], [8.69, 1.167, 12.2], [10.373, 7.878, 10.054], [9.26, 3.594, 6.04], [5.319, 1.043, 6.616], [2.775, 2.951, 9.516], [4.321, 8.765, 13.639], [8.357, 2.22, 10.985], [9.29, 6.03, 7.722], [9.034, 8.709, 6.013], [0.013, 8.662, 5.363], [8.076, 6.075, 6.64], [2.578, 8.879, 5.703], [1.52, 6.485, 5.614], [8.101, 0.973, 6.116], [2.342, 6.964, 13.412], [3.278, 7.847, 14.415], [8.994, 5.088, 11.303], [10.156, 5.182, 12.538], [3.565, 8.89, 8.132], [4.25, 2.17, 6.22], [5.368, 0.419, 11.631], [0.036, 2.661, 13.39], [6.891, 5.37, 23.93], [1.088, 10.192, 20.454], [4.179, 5.607, 24.03], [4.955, 8.86, 20.376], [1.363, 4.882, 18.12], [6.518, 7.372, 20.515], [3.989, 6.997, 15.632], [4.296, 1.704, 24.07], [8.203, 0.255, 24.072], [8.294, 3.678, 11.588], [6.706, 3.831, 20.533], [8.532, 7.585, 20.439], [2.434, 7.14, 17.999], [6.961, 7.297, 23.244], [1.397, 3.563, 22.461], [5.258, 7.32, 24.463], [10.477, 3.487, 24.049], [4.449, 4.465, 18.927], [2.197, 6.97, 20.862], [0.421, 0.782, 18.753], [6.714, 1.782, 18.509], [0.716, 10.105, 15.712], [8.251, 8.514, 18.671], [7.256, 7.542, 14.984], [9.554, 9.078, 23.865], [10.4, 7.098, 19.742], [1.633, 8.475, 19.474], [8.138, 5.77, 19.452], [8.061, 2.337, 19.844], [8.02, 8.055, 24.637], [8.306, 6.18, 22.099], [9.17, 5.107, 23.624], [5.686, 1.954, 22.637], [2.803, 5.429, 19.511], [2.71, 2.114, 22.988], [4.89, 5.394, 22.215], [0.045, 1.195, 16.743], [2.325, 5.02, 23.467], [2.974, 10.496, 24.229], [8.478, 9.011, 22.155], [6.381, 3.876, 22.482], [6.246, 10.414, 20.432], [3.502, 9.616, 21.849], [3.393, 9.31, 19.186], [10.253, 6.767, 24.11], [4.169, 8.934, 23.699], [6.083, 5.661, 19.397], [7.236, 10.306, 18.302], [4.627, 3.654, 24.544], [5.487, 0.015, 24.19], [8.014, 3.294, 23.528], [9.603, 3.307, 19.107], [5.576, 9.153, 18.148], [9.957, 5.274, 18.806], [2.347, 3.969, 20.737], [9.381, 1.799, 23.407], [0.853, 9.512, 17.842], [0.202, 0.349, 24.017], [4.42, 6.912, 19.507], [4.435, 7.632, 17.555], [6.823, 0.114, 22.564], [8.281, 7.791, 16.6], [9.993, 8.372, 15.649], [2.872, 7.347, 23.925], [1.683, 0.218, 22.496], [7.703, 9.823, 16.447], [1.289, 6.825, 22.718], [5.794, 8.768, 22.297], [0.363, 1.82, 21.939], [0.095, 5.151, 22.06], [0.831, 8.794, 22.833], [8.15, 1.503, 21.714], [2.286, 0.92, 15.232], [1.664, 2.967, 16.471], [1.088, 6.607, 16.053], [3.641, 3.118, 15.257], [5.006, 0.822, 15.144], [1.601, 6.059, 11.176], [9.211, 8.108, 12.569], [2.739, 9.784, 11.869], [4.215, 2.001, 19.675], [6.134, 6.492, 17.569], [6.978, 9.023, 12.251], [6.135, 4.806, 14.08], [2.171, 8.723, 15.28], [8.5, 4.198, 14.422], [1.982, 1.929, 18.538], [6.348, 9.705, 14.412], [8.944, 0.605, 19.221], [9.494, 6.124, 17.088]]}, "structure_after_r2SCAN": {"cell_angstrom": [10.5, 10.5, 30.0], "elements": "O O O Si O O Si Si O O O O O O Si O O Si Si O O O Si O O Si Si Si Si O O O Si Si O O O O O O O O O Si O Si O O O O O O Si Si Si O Si O Si O Si O O Si O Si Si O O O O O O O Hf Hf O O O Hf O O O Hf O Hf Hf O O O O Hf O Hf O O Hf O Hf O Hf O O Hf O Hf O O O O O O Hf O O O O Hf Hf Hf O O O O O Hf O Hf O O O Hf Hf Hf O O Hf O Hf O O O O O O Nd Nd O O Nd Ba Ba Ba O O Ba O O O Nd O O", "tags": "010101000100110001111001111100000010100001110011001100111000000011110011212111122111122221111111211112222122122221112211222111121211211221221121111111111111111111", "positions_angstrom": [[1.491, 1.993, 8.985], [2.241, 4.189, 10.442], [9.067, 2.102, 5.48], [6.176, 9.687, 10.995], [9.126, 8.83, 7.637], [5.473, 3.156, 12.36], [10.117, 4.784, 8.361], [3.852, 3.66, 6.649], [1.049, 8.034, 7.704], [5.096, 8.744, 10.254], [8.272, 7.332, 5.637], [5.706, 0.946, 8.207], [7.017, 2.078, 9.993], [0.252, 10.241, 9.055], [5.2, 6.271, 7.263], [8.322, 10.027, 5.442], [3.523, 3.583, 8.209], [0.333, 1.18, 9.74], [4.607, 1.978, 11.834], [0.504, 4.552, 14.836], [10.416, 10.462, 13.62], [2.605, 4.09, 5.736], [10.39, 8.672, 8.64], [0.643, 0.967, 11.364], [8.012, 6.409, 11.16], [10.158, 1.224, 12.676], [3.601, 1.544, 14.651], [9.827, 4.142, 13.803], [1.323, 4.971, 6.111], [8.034, 4.657, 5.833], [4.728, 7.453, 6.257], [4.507, 6.543, 8.711], [7.152, 0.854, 8.958], [3.943, 8.838, 6.553], [2.825, 7.662, 10.362], [4.949, 4.838, 6.559], [10.01, 4.902, 9.964], [9.481, 3.463, 7.657], [6.614, 1.457, 5.761], [8.233, 0.871, 7.739], [0.058, 4.29, 5.371], [7.306, 10.039, 9.866], [3.494, 1.513, 12.988], [4.019, 7.926, 9.36], [1.112, 4.947, 7.739], [1.286, 8.006, 6.091], [9.498, 2.061, 9.853], [3.708, 2.028, 10.44], [4.82, 10.1, 6.126], [6.773, 6.34, 7.524], [8.608, 1.206, 12.114], [10.42, 7.868, 10.042], [9.26, 3.594, 6.04], [5.319, 1.043, 6.616], [2.746, 2.998, 9.52], [4.029, 8.712, 13.454], [8.296, 2.284, 10.925], [9.29, 6.03, 7.722], [9.034, 8.709, 6.013], [0.013, 8.662, 5.363], [8.076, 6.075, 6.64], [2.578, 8.879, 5.703], [1.52, 6.485, 5.614], [8.101, 0.973, 6.116], [1.825, 7.139, 13.291], [2.973, 7.814, 14.233], [8.904, 5.154, 11.218], [10.024, 5.23, 12.486], [3.565, 8.89, 8.132], [4.25, 2.17, 6.22], [5.343, 0.47, 11.596], [-0.071, 2.671, 13.302], [6.49, 5.253, 23.552], [0.754, 10.126, 20.115], [3.778, 5.49, 23.652], [4.585, 8.723, 20.001], [1.033, 4.769, 17.78], [6.157, 7.261, 20.134], [3.663, 6.73, 15.257], [3.894, 1.587, 23.691], [7.802, 0.138, 23.694], [8.201, 3.75, 11.488], [6.345, 3.725, 20.174], [8.156, 7.461, 20.069], [2.054, 7.027, 17.709], [6.559, 7.18, 22.866], [0.996, 3.446, 22.083], [4.856, 7.203, 24.085], [10.076, 3.37, 23.671], [4.07, 4.32, 18.643], [1.855, 6.886, 20.529], [0.047, 0.792, 18.481], [6.368, 1.715, 18.143], [0.603, 10.074, 15.54], [7.904, 8.439, 18.324], [7.006, 7.461, 14.85], [9.152, 8.96, 23.487], [10.051, 6.985, 19.438], [1.278, 8.404, 19.155], [7.78, 5.65, 19.042], [7.707, 2.253, 19.48], [7.618, 7.938, 24.258], [7.905, 6.063, 21.721], [8.768, 4.99, 23.246], [5.285, 1.837, 22.258], [2.455, 5.327, 19.188], [2.308, 1.997, 22.61], [4.488, 5.277, 21.837], [-0.178, 1.181, 16.46], [1.924, 4.903, 23.089], [2.573, 10.379, 23.851], [8.077, 8.894, 21.777], [5.98, 3.759, 22.104], [5.85, 10.293, 20.031], [3.109, 9.498, 21.462], [3.058, 9.177, 18.771], [9.851, 6.65, 23.732], [3.767, 8.817, 23.321], [5.703, 5.544, 19.008], [6.86, 10.244, 17.935], [4.225, 3.537, 24.166], [5.086, -0.102, 23.812], [7.613, 3.177, 23.15], [9.298, 3.175, 18.766], [5.268, 9.0, 17.678], [9.633, 5.173, 18.472], [1.936, 3.88, 20.39], [8.979, 1.682, 23.028], [0.44, 9.46, 17.589], [-0.2, 0.232, 23.639], [4.058, 6.806, 19.142], [4.022, 7.533, 17.178], [6.422, -0.003, 22.186], [8.193, 7.854, 16.296], [9.868, 8.335, 15.274], [2.471, 7.23, 23.547], [1.281, 0.101, 22.118], [7.534, 9.842, 16.115], [0.888, 6.708, 22.34], [5.393, 8.651, 21.918], [-0.055, 1.709, 21.546], [-0.318, 5.027, 21.674], [0.43, 8.676, 22.454], [7.739, 1.394, 21.341], [2.16, 0.866, 15.126], [1.442, 2.901, 16.251], [0.843, 6.559, 15.795], [3.515, 3.047, 15.245], [4.871, 0.733, 15.16], [1.443, 6.109, 11.101], [9.167, 8.154, 12.488], [2.702, 9.897, 11.58], [3.884, 1.879, 19.387], [5.606, 6.23, 17.174], [6.902, 9.06, 12.247], [5.889, 4.709, 14.41], [2.151, 8.67, 15.391], [8.362, 4.185, 14.338], [1.664, 1.862, 18.305], [6.039, 9.54, 14.288], [8.56, 0.51, 18.888], [9.261, 6.128, 16.789]]}, "notes_on_the_results": {"known_limit": "Where our DFT code holds a lanthanide's 4f shell in the core, it uses pslibrary's PAW files with an added f projector. That projector was set by agreement with VASP, so a repeat in VASP isn't wholly independent. "}, "run_times": ["melt and quench of 2 cells with the learned potential PET-MAD, 64 runs (162 atoms): 2,136 to 4,537 s each on 4 vCPUs (AMD EPYC, Intel Xeon).", "r²SCAN relaxation in our DFT code, 128 runs (162 atoms): 134 to 1,223 s each on 16 vCPUs (AMD EPYC, Intel Xeon).", "HSE06 single point in our DFT code, 4 runs (162 atoms): 414 to 756 s each on 16 vCPUs (AMD EPYC, Intel Xeon)."]}